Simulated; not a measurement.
{"property": "core-level binding energies and their shifts (XPS)", "surface": "bare monoclinic HfO₂(001)", "species": "NF3 (nitrogen trifluoride), after a reaction on the surface. It is split into N (bonded to the surface's O) and 3 × F (bonded to the surface's Hf). Within the adsorbate 3 F–N bonds opened. Within the slab 3 Hf–O bonds opened and 2 Hf–O bonds formed.", "structure_from": "r²SCAN+rVV10 in our DFT code relaxed it, after a search with a learned potential. That search was for the whole adsorbate and met this product on the way, so other products may lie lower, and the barrier to it wasn't calculated. In that functional it lies at -8.55 eV from the clean slab and the free adsorbate.", "series": ["Core levels of the products of the adsorption of fluorinating gases on bare monoclinic HfO₂(001), changing the gas", "Core levels of the products of the adsorption of the compounds MF3 on bare monoclinic HfO₂(001), changing the central atom M", "Core levels of the products of the adsorption of NF3 on monoclinic HfO₂(001), changing how the surface is ended"], "slab": "The slab was cut from the bulk crystal, with 4 trilayers, of which the lowest is held. Its back is bare and relaxed. Here its cell has 64 O, 32 Hf, N and 3 F in all, on 1.06 nm², which makes 0.95 of the added species per nm². The clean face is metastable, as a rearranged form of a slab of 96 atoms lies about 0.4 eV lower in r²SCAN+rVV10.", "definition": "A binding energy is the energy that takes one electron out of that atom's core shell, with the other electrons relaxed and the nuclei held, as in the main line of an X-ray photoelectron spectrum (XPS). It counts from the clean face's vacuum level, with the substrate's own lines held where they are on the clean face, as spectra are aligned in practice. A measured spectrum counts from the sample's Fermi level, and so lies several eV lower, so it's the distances between the lines here, the substrate's included, that compare with one. A shift is this line less the other, so that a positive one is a higher binding energy. Its initial-state part is the change in the depth of the shell's Kohn–Sham level without a hole, and its final-state part is the rest, which is negative where the hole is better screened. Satellites, multiplets and vibrations are left out.", "method": "Plane-wave PAW DFT in VASP 6.6.1, in r²SCAN, HSE06 and PBEsol, all on that one structure, with a cutoff of 450 eV, real-space projectors, Gaussian smearing of 0.05 eV, the Γ point, and the Coulomb kernel cut off across the vacuum. The PAW files are O, Hf_sv_GW, N_GW and F. Each energy is the difference of two self-consistent total energies, with and without the hole (ΔSCF). The hole is spherical and has no spin, and the rest of the core is frozen. The runs have no spin. The electron leaves the slab. Our own classical correction turns the thin slab, with a hole in every cell, into a thick solid with one hole. It treats the hole as a charge in a layered dielectric (after Komsa and Pasquarello, Phys. Rev. Lett. 110, 095505, 2013), whose permittivity is the slab's own answer to a field in r²SCAN. With a hole the bands' fillings are held, with few or no empty bands, so VASP's warnings of too few bands and of their order are expected. The energy is minimised until a step gains under 3 meV, or for at most 16 steps (twice, if those still gain over 30), in PBEsol from the ground state's orbitals, and then in each other functional from the last one's. That aims at the state which grows out of the ground state, though where the hole pulls an empty level down, electrons can drift into it. Charges are Bader's, from critic2, and count the hole's own. They're only a rough guide to a shift, since a hole makes its atom's basin swell, and the border between two atoms of one element moves easily. So a species' gain of Bader electrons overstates what the hole draws from the slab, most of all where its atom is bonded to the surface. A bond here is a distance within about 0.4 Å of the sum of two covalent radii.", "scale": "The calculation gives only differences, so each functional is made to match one measured line of each element, which no shift depends on: F 1s at 694.31 eV in HF gas (as given by Beach, 1985); N 1s at 405.52 eV in NH3 gas (as given by Jana and Herbert, 2023); Hf 4f7/2 at 14.2 eV from the Fermi level in hafnium (as given by the X-Ray Data Booklet), with HSE06 made to match r²SCAN on HfCl4 gas instead; O 1s at 539.9 eV in H2O gas (as given by Ozaki et al., 2016). ", "known_errors": "Our lab check was on OH, water and small molecules on oxides, half of them on TiO₂. r²SCAN missed 14 measured shifts between two lines of one element in one sample by 0.30 eV on average, or 11% of their mean size (HSE06 by 0.31 eV and PBEsol by 0.29 eV), and by 1.1 at most, and had the right sign in 14 of the 14 of 0.2 eV or more. It missed 4 distances between lines of unlike elements by 0.34 eV on average, or 0.16% (HSE06 by 0.26 eV and PBEsol by 0.53 eV), and by 0.5 at most. That met our own marks. It had no case like this one, with such a species on this sort of substrate, so these values' errors may be larger. A transition metal's own line in a compound is less sure: r²SCAN missed 6 measured shifts of Ti, Cr, Fe and Co between gases by 0.45 eV on average, or 18% (HSE06 by 0.30 eV). The scale of Hf is set in a metallic crystal, and carries over to other materials less well. On such scales r²SCAN's binding energies of gases were off from measurements by -0.1 to +0.1 eV for Sn, -1.2 to -0.3 eV for Ti, -1.1 to -0.3 eV for Cr, +0.3 to +0.4 eV for Fe and +0.2 to +0.9 eV for Co (at most 0.3%), and no other element was tested. A distance between such a line and another element's has that error too, and shifts between like compounds should be surer. On the molecules by which we chose the PAW files, r²SCAN's shifts differed on average from those of all-electron PySCF, whose whole core relaxes, by 0.03 eV for F (3%; 8 molecules; 0.01 eV in the final-state part alone), 0.04 eV for N (1%; 8 molecules; 0.02 eV in the final-state part alone), 0.04 eV for Hf (2%; 3 molecules; 0.25 eV in the final-state part alone) and 0.03 eV for O (2%; 8 molecules; 0.05 eV in the final-state part alone). In tests on a few insulators and semiconductors, a line moved by 0.03 eV on average and 0.16 at most with the holes twice as far apart, at the same coverage (21 holes, in PBEsol); by 0.03 eV on average and 0.10 at most with a thicker slab (9 holes, in PBEsol); by 0.01 eV on average and 0.08 at most with a finer k-mesh (15 holes, in PBEsol); by 0.03 eV on average and 0.13 at most with a cutoff of 600 eV and exact projectors (9 holes, in r²SCAN). Between our thin slabs of one compound, the distance of the substrate's own lines from each other varies by up to about 0.4 eV (0.7 in SrTiO₃). No shift of a surface species from a free molecule was checked against measurements, and such a one also has the error of the face's vacuum level. The lines are for this coverage, and include the field of the species in the other cells. In three PBEsol tests outside metals, a quarter of the coverage moved a line by 0.14 to 0.37 eV, or 14 to 27% of the species' change to the vacuum level. A line also depends on its structure: bonds 0.02 Å shorter moved one molecule's Hf 4f by 0.22 eV.", "not_calculated": "The lines of 3 further sorts of atom in or beside the species.", "substrate": {"about": "Its own lines are of a hole on one atom near the clean slab's middle, which is only 5 Å under its outermost atoms, moved by their initial-state shifts to the mean of that element's atoms there.", "binding_energy_eV": {"Hf 4f7/2": {"r²SCAN": 22.11, "HSE06": 22.1, "PBEsol": 21.76}, "O 1s": {"r²SCAN": 536.05, "HSE06": 536.04, "PBEsol": 536.18}}, "standard_deviation_of_those_atoms'_levels_in_r²SCAN_eV": {"Hf": 0.02, "O": 0.19}, "electronic_permittivity_in_the_slab's_middle_in_r²SCAN": 4.2, "change_of_the_vacuum_level_from_the_clean_face's_in_r²SCAN_eV": 0.54}, "lines": [{"line": "F 1s", "atom": "F1", "which_is": "F, bonded to 2 Hf of the surface", "atoms_like_it_with_itself": 3, "bond_lengths_ang": {"surface Hf": [2.09, 2.11]}, "height_over_the_clean_face's_outermost_heavy_atom_ang": 0.3, "binding_energy_eV": {"r²SCAN": 690.57, "HSE06": 690.5, "PBEsol": 690.58}, "shifts": [{"from": "free NF3's F bonded to N", "eV": {"r²SCAN": -4.23, "HSE06": -4.35, "PBEsol": -4.19}, "initial-state_part_in_r²SCAN_eV": -2.47, "final-state_part_in_r²SCAN_eV": -1.76}], "in_r²SCAN": {"bader_charge_without_and_with_the_hole_e": [-0.74, 0.0], "species'_gain_of_bader_electrons_with_the_hole": 0.22, "range_of_the_like_atoms'_initial-state_shifts_from_this_one_eV": [-0.05, 0.01], "correction_for_the_hole's_images_already_included_eV": 2.97}}, {"line": "N 1s", "atom": "N2", "which_is": "N, bonded to 2 O of the surface", "atoms_like_it_with_itself": 1, "bond_lengths_ang": {"surface O": [1.23, 1.28]}, "height_over_the_clean_face's_outermost_heavy_atom_ang": 1.1, "binding_energy_eV": {"r²SCAN": null, "HSE06": null, "PBEsol": null}}, {"line": "Hf 4f7/2", "atom": "Hf3", "which_is": "surface Hf bonded to 5 O, and to 2 F of the species", "atoms_like_it_with_itself": 1, "bond_lengths_ang": {"O": [2.0, 2.06, 2.14, 2.25, 2.28], "species F": [2.09, 2.19]}, "height_over_the_clean_face's_outermost_heavy_atom_ang": -1.1, "binding_energy_eV": {"r²SCAN": 22.54, "HSE06": 22.54, "PBEsol": 22.18}, "shifts": [{"from": "the substrate's own line", "eV": {"r²SCAN": 0.43, "HSE06": 0.43, "PBEsol": 0.42}, "initial-state_part_in_r²SCAN_eV": 0.17, "final-state_part_in_r²SCAN_eV": 0.26}], "in_r²SCAN": {"bader_charge_without_and_with_the_hole_e": [2.69, 2.85], "correction_for_the_hole's_images_already_included_eV": 2.8}}, {"line": "O 1s", "atom": "O4", "which_is": "surface O bonded to Hf, and to N of the species", "atoms_like_it_with_itself": 2, "bond_lengths_ang": {"Hf": [2.09], "species N": [1.28]}, "height_over_the_clean_face's_outermost_heavy_atom_ang": 0.4, "doubt": "Its energy was slow to settle, probably as electrons drifted into a level that the hole pulls down. So every functional's value may include some or all of that transfer, and a measured line may be split, or lie higher. ", "binding_energy_eV": {"r²SCAN": 538.59, "HSE06": 538.65, "PBEsol": 538.6}, "shifts": [{"from": "the substrate's own line", "eV": {"r²SCAN": 2.54, "HSE06": 2.6, "PBEsol": 2.42}, "initial-state_part_in_r²SCAN_eV": 1.83, "final-state_part_in_r²SCAN_eV": 0.71}], "in_r²SCAN": {"bader_charge_without_and_with_the_hole_e": [-0.76, -0.47], "range_of_the_like_atoms'_initial-state_shifts_from_this_one_eV": [0.0, 0.33], "correction_for_the_hole's_images_already_included_eV": 3.0}}, {"line": "Hf 4f7/2", "atom": "Hf5", "which_is": "surface Hf bonded to 4 O, and to 2 F of the species", "atoms_like_it_with_itself": 1, "bond_lengths_ang": {"O": [1.95, 2.02, 2.11, 2.16], "species F": [2.11, 2.17]}, "height_over_the_clean_face's_outermost_heavy_atom_ang": -0.9, "binding_energy_eV": {"r²SCAN": 22.42, "HSE06": 22.42, "PBEsol": 22.07}, "shifts": [{"from": "the substrate's own line", "eV": {"r²SCAN": 0.3, "HSE06": 0.32, "PBEsol": 0.31}, "initial-state_part_in_r²SCAN_eV": -0.01, "final-state_part_in_r²SCAN_eV": 0.31}], "in_r²SCAN": {"bader_charge_without_and_with_the_hole_e": [2.65, 2.82], "correction_for_the_hole's_images_already_included_eV": 2.82}}, {"line": "Hf 4f7/2", "atom": "Hf6", "which_is": "surface Hf bonded to 6 O, and to F of the species", "atoms_like_it_with_itself": 1, "bond_lengths_ang": {"O": [1.93, 2.06, 2.13, 2.14, 2.23, 2.48], "species F": [2.16]}, "height_over_the_clean_face's_outermost_heavy_atom_ang": -1.2, "binding_energy_eV": {"r²SCAN": 22.22, "HSE06": 22.22, "PBEsol": 21.86}, "shifts": [{"from": "the substrate's own line", "eV": {"r²SCAN": 0.1, "HSE06": 0.12, "PBEsol": 0.11}, "initial-state_part_in_r²SCAN_eV": -0.11, "final-state_part_in_r²SCAN_eV": 0.21}], "in_r²SCAN": {"bader_charge_without_and_with_the_hole_e": [2.64, 2.79], "correction_for_the_hole's_images_already_included_eV": 2.82}}], "agreement_of_the_functionals": {"shifts_whose_sign_they_agree_on": 5, "shifts_whose_sign_they_disagree_on": 0, "their_mean_span": "0.08 eV, or 5% of the shifts' mean size"}, "clean_face's_top_atoms'_binding_energies_in_r²SCAN_eV": ["O bonded to 2 Hf, 0.3 Å deep: 535.15", "Hf bonded to 5 O, 0.9 Å deep: 22.14", "Hf bonded to 6 O, 1.1 Å deep: 21.97", "O bonded to 3 Hf, 1.7 Å deep: 536.33", "O bonded to 4 Hf, 2.0 Å deep: 536.36", "O bonded to 4 Hf, 2.6 Å deep: 536.13"], "structure": {"about": "In Å, with z along the outward normal. The atoms with lines are numbered, and the rest of the species and the slab's nearest atoms follow.", "cell_ang": [[10.179, 0.0, 0.0], [0.0, 10.368, 0.0], [0.0, 0.0, 22.0]], "atoms": ["F1 0.00 0.00 0.00", "N2 -5.54 -3.37 0.86", "Hf3 -0.94 -1.26 -1.38", "O4 -4.61 -3.91 0.18", "Hf5 -4.10 1.49 -1.15", "Hf6 -6.24 -1.04 -1.43", "F -2.40 0.22 -0.71", "F -4.88 -0.12 -0.04", "O -6.10 -2.42 0.31", "O -7.42 0.29 -0.67", "O -5.20 2.83 -0.26", "O -0.05 -2.68 -0.29", "O -2.67 2.74 -1.85", "O -7.74 -2.38 -1.91", "O -2.60 -2.40 -1.77", "Hf -3.28 -4.21 -1.41", "O -4.68 -0.03 -2.49", "Hf 1.16 1.35 -1.14", "O -7.01 -0.38 -3.31", "O 0.48 -0.09 -2.48", "O -5.04 2.43 -2.85", "O -1.90 -0.41 -3.23", "O 0.05 -2.69 -2.86", "O -5.00 -2.73 -2.76", "O 0.08 2.74 -0.19", "O -7.52 5.38 -0.46", "O -4.71 -5.36 -2.32", "O -1.97 -5.16 -0.38", "Hf -3.56 3.57 -3.69", "Hf -6.35 4.06 -1.35", "Hf 1.25 -3.79 -1.22", "Hf -8.60 -1.58 -3.76"]}, "run_times": ["the ground state of a slab in VASP, in PBEsol and then r²SCAN and then HSE06, with its answer to a field (100 atoms): 2,211 s on 16 vCPUs (Intel Xeon).", "a core hole of a slab in VASP, in PBEsol and then r²SCAN and then HSE06, 6 runs (100 atoms): 900 to 1,718 s each on 16 vCPUs (AMD EPYC, Intel Xeon).", "a core hole of a slab in VASP, in r²SCAN and then HSE06 (100 atoms): 1,546 s on 16 vCPUs (AMD EPYC)."]}